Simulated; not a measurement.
{"formula": "Sc2Mn2Ge2C", "space_group": "I4/mmm", "property": "orbital make-up of the electronic states", "method": {"name": "r²SCAN, with Löwdin's projections of the states", "program": "our DFT code", "known_error": "In our tests on 61 crystals, our DFT code and VASP agreed within 0.05 eV on a centre and 1 point on a share nine times in ten, but another choice of orbitals often changes a share by 10 to 60% of itself, and typically moves a centre by 0.1 eV, or by 0.3 for an early metal's d and 0.7 for a metal's p."}, "notes": ["Our DFT code projects the states on free atoms' orbitals, made orthogonal by Löwdin's method, and our own script averages over energy, so counts and shares are approximate.", "A shell's centre is the mean energy of the middle 80% of its filled states, over all its element's atoms, and its marks are the means around their 10% and 90% points. Its count includes its share of the bonds, so a formally empty shell has one too.", "Energies are from the Fermi level, and states are counted down to −12 eV, or −17 for Sc 3d, Ge 4s, Ge 4p and C 2p. A shell may have gaps between its marks, so its centre is a mean and needn't be a level. Weight in a distant band can pull a mark far out, and the centre too.", "Densities of states are of both spins, and are converged to about 5%, except beside narrow peaks and in dips. Those at the Fermi level are averaged over about 0.1 eV, so beside a steep edge they take in its tail.", "The rest of the states lies in shells that aren't named, such as most elements' outer s, or in no orbital, as between the atoms. Most metals' empty p shells aren't projected on, so their neighbours' counts and shares take in part of that weight.", "The d shell of Sc is wide enough to take in part of the neighbours' states, so its weight in the filled states and at the Fermi level can be too high.", "The remaining notes are on the crystal's structure and ground state.", "r²SCAN can give a metal moments that are too large, or that the real one lacks, and can choose the wrong order."], "caution": "The crystal's structure or ground state is in some doubt; see the notes after the results.", "values": {"filled_shells": {"Sc 3d": {"electrons_per_atom": 1.9, "centre_eV": -2.2, "lower_mark_eV": -7.1, "upper_mark_eV": -0.3}, "Mn 3d": {"electrons_per_atom": 5.5, "centre_eV": -3.24, "lower_mark_eV": -5.4, "upper_mark_eV": -1.1}, "Ge 4s": {"electrons_per_atom": 1.5, "centre_eV": -9.03, "lower_mark_eV": -9.7, "upper_mark_eV": -5.9}, "Ge 4p": {"electrons_per_atom": 3.3, "centre_eV": -2.82, "lower_mark_eV": -5.0, "upper_mark_eV": -0.9}, "C 2p": {"electrons_per_atom": 3.5, "centre_eV": -4.18, "lower_mark_eV": -6.1, "upper_mark_eV": -1.4}}, "states_at_the_fermi_level_per_eV_per_atom": 0.44, "mean_states_per_eV_per_atom_in_ranges_from_the_fermi_level": {"−1.5 to 0 eV": 0.51, "−0.3 to 0 eV": 0.44, "0 to 0.3 eV": 0.53, "0 to 1.5 eV": 0.59}, "shares_at_the_fermi_level_percent": {"Sc 3d": 38, "Mn 3d": 33, "Ge 4p": 17, "C 2p": 5, "Ge 4s": 1, "the rest": 6}, "states_at_the_fermi_level_per_eV_per_atom_of_its_element": {"Sc 3d": 0.59, "Mn 3d": 0.51, "Ge 4s": 0.014, "Ge 4p": 0.27, "C 2p": 0.15}}, "structure": {"cell": {"a": 3.97, "c": 13.921}, "sites": [["Sc", "4e", 0, 0, 0.1639], ["Mn", "4c", 0, 0.5, 0], ["Ge", "4e", 0, 0, 0.3664], ["C", "2a", 0, 0, 0]], "relaxed_in": "r²SCAN", "starting_structure": "a calculated one from the Alexandria database"}, "ground_state": {"method": "r²SCAN", "program": "our DFT code", "energy_above_hull_meV_per_atom": 0, "magnetic_order": "antiferromagnetic"}, "notes_on_the_results": {"notes": ["Within 1.5 eV of the Fermi level the density of states, per eV and atom and averaged over about 0.1 eV, is highest (0.81) at the upper end of that range. Within 1.5 eV of the Fermi level it is lowest (0.30) at −0.70 eV.", "The remaining notes are on the crystal's structure and ground state.", "In its magnetic order, a distortion strains the crystal by up to 0.3% and shifts atoms by up to 0.04 Å, which is averaged out in the structure that is given."]}, "run_times": {"this_property": ["Our DFT code, r²SCAN single point with density of states (28 atoms, 5×5×5 k-mesh, 810-point k-mesh for the density of states, spin-polarised): 2.3 min on 16 vCPUs (AMD EPYC)."]}}